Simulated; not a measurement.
{"formula": "Mg4CdS5", "space_group": "I-4m2", "property": "point defect", "of": {"defect": "interstitial H"}, "method": {"name": "r²SCAN supercell at one k-point, searched from several starting structures in PBEsol, corrected for its size, and set against HSE06's band edges", "program": "VASP 6.6.1, with our DFT code for the band edges and the permittivity, and pydefect 0.10.1 for the correction", "known_error": "Hydrogen's levels were 0.07 eV from measured ones on average in eight semiconductors, though in wide gaps it came out deep where a shallow state is also seen; formation energies were 0.5 eV off for Schottky and Frenkel pairs, nearly all in halides, and a like calculation of neutral oxygen vacancies was 0.8 eV off."}, "notes": ["Charges from +1 to −1 were calculated, in a supercell of 90 atoms whose images lie 12.1 Å apart. There, at one mean-value k-point, away from Γ, VASP relaxed eleven defect structures with PBEsol, and then, with r²SCAN, the best at each charge that the defect held. A relaxation stops, often at its first step in the second functional, once it is predicted to gain under 4 meV more in the first or 8 meV in the second, and that gain is counted. One that runs out of steps may have up to 50 meV left. The size correction (after Kumagai and Oba) uses a static permittivity of 6.7 to 6.8 by axis.", "Only its likeliest places were calculated, so a lower one may have been missed. Only the nearest neighbours are listed, so longer bonds may be left out. HSE06 often makes so wide a gap too narrow, by a few tenths of an eV or, in the widest, by over 2 eV, so levels may lie further from one edge or both than is given, and one just inside the true gap may be missed. The edges' error also passes into the formation energies of charged states, and of those with a shallow or localised carrier.", "The remaining notes are on the crystal's structure and ground state.", "The gap in r²SCAN is typically 20 to 30% too narrow, by our tests."], "structure": {"cell": {"a": 4.037, "c": 28.479}, "sites": [["Mg", "4e", 0, 0, 0.2009], ["Mg", "4e", 0, 0, 0.3974], ["Cd", "2a", 0, 0, 0], ["S", "2c", 0, 0.5, 0.25], ["S", "4f", 0, 0.5, 0.054], ["S", "4f", 0, 0.5, 0.6518]], "relaxed_in": "r²SCAN", "starting_structure": "a calculated one, made by putting other elements into a structure from the Materials Project or the Crystallography Open Database and relaxing it with the learned potential PET-OMat"}, "values": {"host_band_gap_eV": 3.74, "stable_charges": [1, -1], "transition_levels": [{"charges": "+1/-1", "above_valence_band_eV": 2.26, "below_conduction_band_eV": 1.48}], "formation_energy_with_fermi_level_at_valence_band_top_eV": {"+1": -0.17, "-1": 4.36}, "formation_energy_with_fermi_level_in_mid_gap_eV": 1.7, "growth_for_these_energies": {"favours_the_defect": "most", "chemical_potentials_from_elements_at_0_K_eV": {"H": -0.71}, "in_equilibrium_with": ["H₂ gas at 1000 K and 1 bar"]}}, "ground_state": {"method": "r²SCAN", "program": "our DFT code", "energy_above_hull_meV_per_atom": 27, "magnetic_order": "none"}, "notes_on_the_results": {"notes": ["Aligned by the mean electrostatic potential, HSE06's valence-band top lies 0.43 eV below r²SCAN's, and its conduction-band bottom 0.06 eV above r²SCAN's, whose gap is 3.25 eV with the supercell's settings. Unless it is said below, a deep level stays put while those edges move, so its depth changes by that edge's shift.", "The level (+1/−1) takes more than one electron at once (negative U), and there the charge 0 lies 0.31 eV higher with its electron self-trapped (and its self-interaction taken out).", "At a charge of +1, it has 1 S at 1.37 Å. At a charge of −1, it has 4 Mg at 2.10 to 2.15 Å.", "The following capture's numbers are only for information, and aren't settled, since one of its two states is never stable. At a charge of 0 the defect can capture a hole from the valence-band top, which frees 2.57 eV. The atoms then rearrange, by 6.9 amu^½ Å in mass-weighted distance, and give 1.12 eV to phonons, so the emission peaks at 1.45 eV. Of that relaxation, 0.16 eV is the correction for the cell's size, mostly for the ions' polarisation beyond it. The motion and its forces are only those within the cell. An atom moves by 1.5 Å or more, so that distance is too long if a like site lies nearer. By the forces that set off that motion, the phonons' mean energy is 150 meV, and so the Huang–Rhys factor is 7.5. That makes the band 0.97 eV wide at half its height in the cold, and 0.97 eV at 300 K. The two states' parabolas cross 0.47 eV up, which is the classical barrier to capture without light. Any error in HSE06's gap passes into these energies. This capture is at the level (+1/0), 2.57 eV above the valence-band top and 1.17 eV below the conduction-band bottom. That isn't among the levels above, since the state at a charge of 0 misses being stable by 0.31 eV where it comes nearest. In that state the electron traps itself. 35% of its orbital is on one S, with 26% on one Cd, 12% on one H and 13% in all on two more S, up to 4.9 Å away. The first S's bond to H, of 1.37 Å, lengthens by 0.23 Å, its 2 bonds to Mg, of 2.53 Å, shorten by 0.10 Å, and its bond to Cd, of 2.75 Å, lengthens by 0.72 Å. The S moves 0.79 Å relative to those neighbours.", "With the Fermi level at the valence-band top, the formation energy is 2.40 eV at a charge of 0. By these runs that charge is never stable.", "H₂ is taken as no richer than at 1000 K and 1 bar, and all else is at 0 K. Steam and hydrogen's other gaseous compounds are counted only as solids at 0 K, so in a crystal that hydrogen reduces easily the true formation energy is higher. With the Fermi level less than 0.17 eV above the valence-band top its energy is below zero, so it would form until it had pushed the Fermi level back.", "The remaining notes are on the crystal's structure and ground state.", "Another structure of this formula, one from Alexandria in space group P3m1, lies 6 meV per atom below the crystal."]}, "run_times": {"this_property": ["Our DFT code, r²SCAN single point (10 atoms, 49 k-points): 7 s on 4 vCPUs (AMD EPYC).", "Our DFT code, HSE06 single point (10 atoms, 25 k-points): 17 s on 16 vCPUs (AMD EPYC).", "Our DFT code, r²SCAN single point with band energies (10 atoms, 81 k-points, bands at 4 k-points): 8 s on 4 vCPUs (AMD EPYC).", "Our DFT code, r²SCAN DFPT Γ-point phonons, permittivity and Born charges with their ground state (10 atoms, 49 k-points, further k-points of its own for the field's response): 24 s on 16 vCPUs (AMD EPYC).", "pydefect, finite-size charge corrections, 18 runs: 2 to 4 s each on 4 vCPUs, summing to 56 s.", "Its runs, timed or not, include those on the perfect crystal, and any on an element, but not those behind its hull of competing phases."]}}